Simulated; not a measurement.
{"material": "amorphous SiO₂/largely crystalline HfO₂ with an oxide layer of 75% Ti and 25% Ho", "family": "dipole layers between amorphous silica and largely crystalline hafnia", "design": {"dopant": "Ho", "codopant": "Ti", "share": 75}, "added_cations_1e14_per_cm2": {"Ho": 1.81, "Ti": 5.44}, "method": "Learned potentials made this structure. NEP89 quenched the two films, and PET-MAD relaxed them, and then, with every mass set to 25 u, melted the middle of the stack at 5000 K, held it at 3200 K for 4.5 ps, cooled it to 1400 K in 9 ps and then to 100 K, and relaxed it. r²SCAN in our DFT code at 500 eV (PAW, Γ point, dipole correction) then relaxed it for up to 12 steps, towards 0.12 eV/Å. Atoms tagged 0 stayed where the potentials put them, and those tagged 2 moved as one body. The undoped stacks' and crystalline oxides' values were calculated beforehand in our DFT code, with the same PAW files. A threshold shift is the vacuum step of a blank, which is the same stack with a layer of HfO₂, less this stack's. The learned potential is poor for open 4f shells, so it melted Y in place of Ho, and only the DFT relaxation tells the two apart. There Ho is trivalent, with its 4f electrons held in the core, so their levels are left out of the gap.", "check_against_measurements": "This method missed its check: for six elements, differences between mean shifts were 0.32 V off, where 0.25 was allowed and predicting no change gives 0.44. That supports a large change's direction, and not its size. The other quantities are unchecked. No measured shift was compared for Ho. Measured with Ti alone, in other stacks: about +0.25 V for 1 nm of its oxide (Maeng et al., Applied Physics Letters 96, 082905, 2010).", "limits": "There is no silicon channel, gate metal or fixed charge, and the layer was put at the interface by hand. The potentials have no explicit long-range electrostatics. PET-MAD's energies favour large dipoles more than r²SCAN's do, so it probably exaggerates differences between layers. The slab's free faces can set its gap. The melt's height is fixed by an assumed volume for each oxide, which the added thickness mostly repeats.", "note": "This is one small glass. Its step scatters from glass to glass by 0.6 to 1.2 V, depending on the layer, so only the mean of many is a prediction. A state's shares are as our DFT code divides it among the atoms, and another division would give other shares.", "caution": "Some of these results are doubtful; see the notes after them.", "zero_of_the_shifts": "The blank only adds HfO₂ to HfO₂, which should shift nothing, yet its vacuum step lies 0.26 ± 0.05 V from that of the stack with no layer, for an unknown cause. So the zero of these shifts is unsure by about that much, and those from the blank were mostly more negative than the measured ones. This layer's mean shift is negative from the blank and positive from the stack with no layer, so the calculation doesn't show which way it moves a threshold.", "threshold_shift_of_all_cells_V": {"mean": -0.212, "standard_error": 0.063, "cells": 127, "mean_from_the_stack_with_no_layer": 0.057}, "r2SCAN": {"vacuum_step_hafnia_less_silica_eV": -1.384, "slab_gap_eV": 2.867, "highest_filled_state_shares": {"O": 0.94, "Si": 0.0, "Hf": 0.05, "Ti": 0.0, "Ho": 0.01}, "lowest_empty_state_shares": {"O": 0.21, "Si": 0.0, "Hf": 0.06, "Ti": 0.74, "Ho": 0.0}, "threshold_shift_V": 0.837, "largest_force_left_eV_per_angstrom": 0.089, "dopants": {"Ho": {"effective_coordination_number": 4.88, "oxygen_bond_angstrom": 2.219, "share_of_its_oxygens_on_Si": 0.36, "share_of_its_oxygens_on_Hf": 0.73}, "Ti": {"effective_coordination_number": 4.28, "oxygen_bond_angstrom": 1.875, "share_of_its_oxygens_on_Si": 0.35, "share_of_its_oxygens_on_Hf": 0.65}}, "Si_O_Si_bridges": 38, "oxygens_on_one_Si": 20, "O_O_bonds": 0}, "structure_from_the_learned_potentials": {"cell_angstrom": [10.5, 10.5, 29.0], "elements": "O O Si Si O O O O O Si O O O Si Si Si O O Si O Si O O Si O Si O Si O O O O O O O Si Si O Si O Si Si Si O O O Si Si O Si O O O O Si O O Si O O O O O O Si O O O O O Si O Hf O O O O Hf Hf Hf O O O O O Hf O Hf O Hf O O O O Hf Hf O O Hf O O O Hf Hf Hf O O O O Hf O O Hf O O Hf Hf O O O O O O O O Hf O Hf O O O O Hf O O O Hf Hf O Hf O O Hf O O Ti O O Ho O O Ti O O Ti Ho O Ti O O O Ti O O Ti O O", "tags": "01011100010100111110101100111011011000000010000101000001101110110101001122121222111121212111222212121112122211222112112212211112111212212221121211111111111111111111111", "positions_angstrom": [[4.548, 9.423, 6.223], [9.83, 3.456, 9.301], [1.286, 8.733, 8.832], [0.315, 2.231, 9.775], [5.547, 1.569, 17.826], [3.949, 1.962, 11.042], [8.358, 1.677, 8.394], [8.595, 7.397, 7.687], [8.01, 4.345, 7.499], [4.522, 5.466, 9.974], [7.079, 8.586, 5.734], [10.074, 0.982, 10.501], [4.397, 6.359, 8.61], [4.321, 5.8, 7.114], [4.84, 8.842, 12.925], [4.361, 1.366, 12.512], [9.207, 8.826, 10.03], [8.134, 6.697, 12.087], [9.172, 5.64, 11.382], [0.946, 1.65, 8.376], [9.385, 7.432, 9.116], [2.76, 8.645, 8.145], [5.96, 1.422, 9.627], [4.349, 1.344, 16.629], [8.089, 6.135, 5.508], [7.242, 4.876, 6.154], [10.146, 7.839, 16.086], [4.617, 2.359, 9.616], [4.119, 10.228, 12.391], [6.336, 0.711, 5.252], [6.104, 8.389, 11.987], [3.1, 5.401, 10.795], [6.229, 2.314, 7.291], [6.892, 7.092, 16.179], [4.524, 6.083, 15.252], [0.662, 1.818, 6.765], [0.393, 9.435, 6.158], [3.767, 2.085, 8.225], [6.037, 2.273, 5.693], [2.039, 2.406, 6.189], [8.977, 3.139, 7.962], [6.831, 1.205, 8.292], [10.236, 9.871, 10.822], [0.237, 0.528, 5.859], [6.647, 10.227, 7.67], [4.456, 2.57, 5.552], [3.451, 2.866, 6.808], [10.069, 8.92, 17.275], [1.895, 8.942, 5.716], [9.287, 3.914, 13.619], [9.952, 2.892, 6.68], [6.951, 3.549, 5.182], [3.434, 4.455, 7.09], [9.718, 8.455, 5.564], [8.378, 7.651, 6.1], [4.954, 3.936, 9.626], [1.318, 3.019, 10.812], [3.227, 8.516, 6.571], [10.344, 9.764, 12.401], [8.759, 2.506, 14.346], [3.12, 1.732, 13.53], [3.613, 6.975, 6.243], [5.897, 5.952, 13.184], [5.816, 6.128, 10.675], [6.135, 9.835, 6.173], [8.89, 6.062, 9.835], [0.512, 7.299, 9.009], [10.446, 10.459, 16.866], [0.296, 9.447, 7.771], [5.799, 5.492, 6.548], [6.525, 6.824, 11.942], [1.26, 9.53, 10.228], [1.349, 0.12, 22.288], [5.184, 8.874, 21.809], [0.992, 6.994, 20.214], [10.481, 0.124, 23.761], [9.121, 3.729, 20.007], [9.186, 1.87, 23.389], [1.349, 7.12, 22.287], [9.186, 8.869, 23.391], [0.736, 2.016, 17.941], [8.568, 5.084, 14.49], [7.904, 0.9, 16.209], [3.436, 0.017, 16.811], [5.229, 7.123, 23.767], [1.841, 0.093, 18.251], [8.041, 0.12, 23.817], [6.666, 5.52, 14.984], [2.461, 1.87, 22.005], [0.085, 5.295, 19.716], [1.155, 3.524, 20.071], [6.069, 9.008, 17.967], [10.482, 7.123, 23.762], [8.041, 3.621, 23.816], [3.934, 8.869, 23.392], [6.598, 7.12, 22.294], [5.857, 1.788, 12.994], [10.434, 5.376, 21.804], [2.406, 7.282, 18.78], [7.709, 1.871, 22.005], [5.934, 0.172, 19.994], [1.306, 3.898, 16.41], [7.329, 7.175, 18.085], [1.349, 3.62, 22.288], [5.036, 5.487, 19.624], [8.04, 7.12, 23.818], [5.23, 0.122, 23.766], [7.71, 5.371, 22.004], [1.912, 6.276, 14.253], [4.853, 2.086, 19.702], [7.712, 8.87, 22.005], [5.23, 3.622, 23.768], [3.933, 5.37, 23.394], [8.589, 8.896, 17.966], [4.629, 6.983, 18.195], [3.934, 1.869, 23.394], [4.971, 8.673, 19.746], [2.546, 7.446, 16.73], [10.435, 8.875, 21.805], [5.183, 5.375, 21.81], [6.337, 3.583, 20.047], [10.481, 3.622, 23.76], [2.789, 3.621, 23.816], [6.498, 7.175, 20.068], [6.292, 3.565, 15.221], [10.225, 1.928, 19.778], [3.904, 3.943, 19.05], [6.598, 0.119, 22.294], [3.082, 1.639, 18.928], [8.914, 5.886, 18.623], [8.809, 4.177, 12.05], [2.789, 0.12, 23.816], [2.044, 3.178, 14.71], [10.434, 1.875, 21.803], [2.462, 8.871, 22.001], [3.745, 6.99, 20.354], [9.185, 5.37, 23.39], [6.598, 3.621, 22.294], [5.183, 1.876, 21.81], [9.747, 1.831, 16.223], [1.981, 9.05, 14.706], [2.788, 7.12, 23.815], [7.219, 0.215, 18.017], [2.461, 5.371, 22.003], [3.408, 2.672, 16.431], [6.725, 1.966, 14.658], [5.351, 1.044, 15.41], [3.2, 9.247, 19.082], [1.555, 0.062, 13.388], [3.735, 7.641, 12.754], [3.005, 4.326, 13.173], [1.361, 7.558, 15.375], [8.725, 3.288, 17.305], [0.3, 5.747, 11.585], [2.187, 3.458, 18.008], [4.61, 8.234, 16.268], [0.84, 8.698, 18.272], [3.672, 6.062, 13.687], [1.689, 5.324, 18.416], [5.302, 8.961, 14.431], [0.996, 0.362, 20.08], [7.935, 4.122, 18.657], [6.518, 5.235, 18.112], [0.817, 1.574, 14.892], [1.695, 4.567, 11.726], [8.566, 1.072, 19.098], [0.44, 3.868, 13.532]]}, "structure_after_r2SCAN": {"cell_angstrom": [10.5, 10.5, 29.0], "elements": "O O Si Si O O O O O Si O O O Si Si Si O O Si O Si O O Si O Si O Si O O O O O O O Si Si O Si O Si Si Si O O O Si Si O Si O O O O Si O O Si O O O O O O Si O O O O O Si O Hf O O O O Hf Hf Hf O O O O O Hf O Hf O Hf O O O O Hf Hf O O Hf O O O Hf Hf Hf O O O O Hf O O Hf O O Hf Hf O O O O O O O O Hf O Hf O O O O Hf O O O Hf Hf O Hf O O Hf O O Ti O O Ho O O Ti O O Ti Ho O Ti O O O Ti O O Ti O O", "tags": "01011100010100111110101100111011011000000010000101000001101110110101001122121222111121212111222212121112122211222112112212211112111212212221121211111111111111111111111", "positions_angstrom": [[4.548, 9.423, 6.223], [9.824, 3.455, 9.303], [1.286, 8.733, 8.832], [0.297, 2.219, 9.77], [5.238, 1.504, 17.835], [3.886, 1.907, 11.012], [8.358, 1.677, 8.394], [8.595, 7.397, 7.687], [8.01, 4.345, 7.499], [4.489, 5.461, 9.971], [7.079, 8.586, 5.734], [10.056, 0.975, 10.498], [4.397, 6.359, 8.61], [4.321, 5.8, 7.114], [4.672, 8.806, 12.966], [4.203, 1.343, 12.51], [9.199, 8.828, 10.024], [8.044, 6.726, 12.107], [9.076, 5.657, 11.399], [0.946, 1.65, 8.376], [9.379, 7.433, 9.12], [2.76, 8.645, 8.145], [5.957, 1.429, 9.626], [4.073, 1.294, 16.612], [8.089, 6.135, 5.508], [7.242, 4.876, 6.154], [9.871, 7.833, 15.986], [4.601, 2.343, 9.622], [3.952, 10.202, 12.444], [6.336, 0.711, 5.252], [5.976, 8.388, 12.067], [3.039, 5.408, 10.751], [6.229, 2.314, 7.291], [6.604, 7.05, 16.219], [4.29, 6.026, 15.255], [0.662, 1.818, 6.765], [0.393, 9.435, 6.158], [3.767, 2.085, 8.225], [6.037, 2.273, 5.693], [2.039, 2.406, 6.189], [8.977, 3.139, 7.962], [6.831, 1.205, 8.292], [10.227, 9.868, 10.816], [0.237, 0.528, 5.859], [6.647, 10.227, 7.67], [4.456, 2.57, 5.552], [3.451, 2.866, 6.808], [9.77, 8.881, 17.201], [1.895, 8.942, 5.716], [9.072, 3.911, 13.63], [9.952, 2.892, 6.68], [6.951, 3.549, 5.182], [3.434, 4.455, 7.09], [9.718, 8.455, 5.564], [8.378, 7.651, 6.1], [4.922, 3.927, 9.662], [1.292, 3.003, 10.815], [3.227, 8.516, 6.571], [10.322, 9.733, 12.393], [8.543, 2.495, 14.341], [2.943, 1.738, 13.491], [3.613, 6.975, 6.243], [5.779, 5.966, 13.229], [5.745, 6.13, 10.723], [6.135, 9.835, 6.173], [8.844, 6.085, 9.849], [0.512, 7.299, 9.009], [10.164, 10.427, 16.83], [0.296, 9.447, 7.771], [5.799, 5.492, 6.548], [6.431, 6.832, 11.996], [1.25, 9.534, 10.223], [0.947, 0.057, 22.289], [4.782, 8.812, 21.81], [0.623, 6.94, 20.203], [10.078, 0.061, 23.762], [8.755, 3.666, 19.991], [8.784, 1.807, 23.39], [0.946, 7.058, 22.288], [8.784, 8.806, 23.392], [0.4, 1.968, 17.952], [8.325, 5.06, 14.509], [7.659, 0.895, 16.189], [3.143, -0.02, 16.819], [4.827, 7.06, 23.768], [1.524, 0.039, 18.254], [7.638, 0.057, 23.818], [6.431, 5.468, 15.04], [2.058, 1.807, 22.006], [-0.268, 5.239, 19.72], [0.786, 3.462, 20.085], [5.75, 8.962, 17.973], [10.079, 7.06, 23.763], [7.638, 3.558, 23.816], [3.531, 8.806, 23.393], [6.195, 7.058, 22.294], [5.688, 1.76, 13.021], [10.031, 5.313, 21.805], [2.053, 7.213, 18.778], [7.306, 1.808, 22.006], [5.562, 0.11, 20.02], [0.982, 3.788, 16.395], [7.012, 7.141, 18.118], [0.946, 3.558, 22.289], [4.693, 5.428, 19.621], [7.638, 7.057, 23.819], [4.827, 0.059, 23.767], [7.307, 5.308, 22.005], [1.722, 6.237, 14.218], [4.526, 2.02, 19.702], [7.309, 8.807, 22.006], [4.827, 3.559, 23.768], [3.53, 5.307, 23.394], [8.284, 8.854, 17.885], [4.301, 6.936, 18.202], [3.531, 1.806, 23.395], [4.623, 8.629, 19.743], [2.243, 7.328, 16.73], [10.032, 8.812, 21.806], [4.78, 5.312, 21.811], [5.954, 3.536, 20.061], [10.078, 3.559, 23.761], [2.386, 3.558, 23.816], [6.142, 7.121, 20.079], [6.056, 3.511, 15.273], [9.871, 1.864, 19.781], [3.559, 3.899, 19.015], [6.196, 0.056, 22.295], [2.738, 1.607, 18.933], [8.585, 5.841, 18.617], [8.658, 4.201, 12.05], [2.386, 0.057, 23.817], [1.811, 3.144, 14.69], [10.031, 1.812, 21.804], [2.06, 8.808, 22.002], [3.387, 6.919, 20.342], [8.783, 5.307, 23.391], [6.195, 3.558, 22.294], [4.78, 1.813, 21.81], [9.539, 1.819, 16.19], [1.855, 8.968, 14.75], [2.385, 7.057, 23.816], [6.927, 0.159, 17.947], [2.059, 5.308, 22.004], [3.138, 2.625, 16.42], [6.509, 1.92, 14.699], [5.1, 0.988, 15.418], [2.849, 9.183, 19.079], [1.472, 0.006, 13.449], [3.573, 7.614, 12.724], [2.827, 4.306, 13.137], [1.112, 7.499, 15.346], [8.446, 3.258, 17.288], [0.202, 5.736, 11.615], [1.864, 3.393, 18.016], [4.29, 8.164, 16.286], [0.511, 8.634, 18.225], [3.474, 6.043, 13.671], [1.321, 5.257, 18.413], [5.07, 8.903, 14.489], [0.638, 0.3, 20.064], [7.614, 4.07, 18.622], [6.194, 5.193, 18.112], [0.64, 1.505, 14.875], [1.633, 4.588, 11.653], [8.208, 1.007, 19.095], [0.215, 3.851, 13.6]]}, "notes_on_the_results": {"known_limit": "Where our DFT code holds a lanthanide's 4f shell in the core, it uses pslibrary's PAW files with an added f projector. That projector was set by agreement with VASP, so a repeat in VASP isn't wholly independent. "}, "run_times": ["melt and quench of 2 cells with the learned potential PET-MAD, 64 runs (167 atoms): 1,998 to 6,622 s each on 4 vCPUs (AMD EPYC, Intel Xeon).", "r²SCAN relaxation in our DFT code, 128 runs (167 atoms): 124 to 1,223 s each on 16 vCPUs (AMD EPYC, Intel Xeon).", "HSE06 single point in our DFT code, 4 runs (167 atoms): 518 to 1,206 s each on 16 vCPUs (AMD EPYC, Intel Xeon)."]}